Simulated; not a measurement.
{"formula": "Zn2CoTeO6", "space_group": "C2/c", "property": "magnetic ordering temperature, exchange couplings and magnons", "method": {"name": "r²SCAN+U (U = 2.3 eV on Co) fit to collinear orders' energies, with a classical Monte Carlo", "program": "The DFT code and UppASD 6.0.2", "known_error": "On oxides and fluorides with a U it was mostly too low, and came within a quarter of the measured ordering temperature for 7 of 9 in our first test but only 1 of 11 in a second, where it gave 0.1 to 2 times the measured one, and it was far too high for a ferromagnetic iodide."}, "notes": ["These values belong to the calculated collinear order, which may well not be the real one, and another order would have others.", "The couplings are from the energies of collinear orders, with the relaxed crystal held. 14 runs were made, in cells of up to 40 atoms. The k-meshes have 24 to 48 points.", "The magnons are from linear spin-wave theory without anisotropy.", "The Curie–Weiss temperature is much rougher than an ordering temperature, and can have the wrong sign where couplings compete.", "A coupling's neighbours are the number of such pairs that an atom of its first site has, on average.", "With the same couplings, quantum spins S would have mean-field and Curie–Weiss temperatures (S + 1)/S times as large as these classical ones.", "With a U the couplings and magnons may still be too strong. Classical spins order too low, which can hide that in the temperature.", "The values leave out spin–orbit coupling.", "The remaining notes are on the crystal's structure and ground state.", "In our tests on oxides, the gap in r²SCAN with a U missed measured ones by 0.5 eV on average, and was about as often too wide as too narrow.", "r²SCAN+U can choose the wrong magnetic order, or give one to a crystal that really has none."], "caution": "The crystal's structure or ground state is in some doubt; see the notes after the results.", "structure": {"cell": {"a": 9.621, "b": 9.029, "c": 5.34, "beta": 97.7}, "sites": [["Zn", "8f", 0.1852, 0.0965, 0.301], ["Co", "4e", 0, 0.413, 0.25], ["Te", "4e", 0, 0.7626, 0.25], ["O", "8f", 0.1041, 0.251, 0.0804], ["O", "8f", 0.1093, 0.4014, 0.6266], ["O", "8f", 0.1265, 0.0939, 0.6408]], "relaxed_in": "r²SCAN+U (U = 2.3 eV on Co)", "starting_structure": "a calculated one from the Alexandria database"}, "values": {"neel_temperature_K": 5.7, "mean_field_temperature_K": 16, "curie_weiss_temperature_K": 14, "model_keeps_the_order": true, "magnon_bandwidth_meV": 5.5, "fastest_magnon_speed_km_per_s": 0.3, "slowest_magnon_speed_km_per_s": 0.14, "mean_spins_with_what_they_induce_μB": {"Co": 3.0}, "chief_couplings": [{"pair": "Co–Co", "distance_Å": 3.1, "neighbours": 2, "spins": "parallel", "J_meV": 1.98}, {"pair": "Co–Co", "distance_Å": 5.34, "neighbours": 2, "spins": "parallel", "J_meV": -0.05}, {"pair": "Co–Co", "distance_Å": 5.96, "neighbours": 2, "spins": "opposed", "J_meV": -0.16}]}, "ground_state": {"method": "r²SCAN+U", "program": "dft", "energy_above_hull_meV_per_atom": 0, "magnetic_order": "antiferromagnetic", "kind_of_order_is_decided_in_this_method": false}, "notes_on_the_results": {"notes": ["They are fitted to E = −Σ J e·e over pairs of unit vectors, so a positive J favours parallel spins. There are 5 couplings, out to 6.6 Å, which take in those of longer bonds. Of the couplings, 2 are too small to tell from none, and taken as none. The fit misses the energies by 0.03 meV per spin, where those energies span 4.3 meV per spin.", "All of one atom's couplings add up to: Co +4.19 meV. In such a sum each counts as positive where it favours this order. In the model, parallel spins lie 0.33 meV per spin above this order, with the structure held.", "In the model this order is stable against every small turn, so no spiral, canting or other order lies lower.", "The remaining notes are on the crystal's structure and ground state.", "The magnetic order is undecided, since the lowest states are too close to rank with confidence."]}, "run_times": {"this_property": ["r²SCAN+U single point, 12 runs (40 atoms, 24 k-points, spin-polarised): 16 to 24 s each on 16 vCPUs (AMD EPYC), summing to 3.8 min.", "r²SCAN+U single point, 2 runs (20 atoms, 48 k-points, spin-polarised): 24 to 39 s each on 4 vCPUs (AMD EPYC).", "UppASD, classical Heisenberg Monte Carlo temperature scan with the model's ground state and spin waves (4 spins and 12 couplings per cell, supercells of some thousands of spins): 26 s on 16 vCPUs (Intel Xeon).", "Together these used 72 vCPU-minutes."]}}